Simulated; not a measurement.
{"formula": "HfAuAl", "space_group": "F-43m", "property": "piezoelectric response", "method": {"name": "r²SCAN, from the Berry phases and stresses of strained cells, the Born charges and the vibrations at Γ, at 0 K", "program": "dft", "known_error": "In our tests of r²SCAN on three crystals like wurtzite, d₃₃ was 2 to 20% from the measured one, and a soft crystal's coefficients, or those whose electrons' and atoms' parts largely cancel, can be much further off."}, "notes": ["The coefficients are the independent ones of one domain, in Voigt's notation, with x along a and y in the plane of a and b. e is for a held strain, and d for a free crystal. Both change sign in the inverted crystal.", "The values leave out spin–orbit coupling.", "The remaining notes are on the crystal's structure and ground state.", "In an intermetallic compound, boride, carbide or silicide of a transition metal, the gap in r²SCAN can be too wide as well as too narrow."], "caution": "The crystal's structure or ground state is in some doubt; see the notes after the results.", "structure": {"cell": {"a": 6.25}, "sites": [["Hf", "4a", 0, 0, 0], ["Au", "4c", 0.25, 0.25, 0.25], ["Al", "4b", 0.5, 0.5, 0.5]], "relaxed_in": "r²SCAN", "starting_structure": "a calculated one from the Alexandria database"}, "values": {"largest_longitudinal_e_C_per_m2": 0.78, "largest_longitudinal_d_pC_per_N": 5.0, "largest_shear_d_pC_per_N": 8.6, "size_of_hydrostatic_d_pC_per_N": 0.0, "largest_longitudinal_g_mV_m_per_N": 26.0, "largest_thickness_coupling_k2_percent": 1.3, "largest_shear_thickness_coupling_k2_percent": 3.0, "largest_clamped_film_e31f_C_per_m2": 0.68, "largest_harvesting_figure_GPa": 2.5, "e_C_per_m2": {"e14": 0.68}, "d_pC_per_N": {"d14": 8.6}, "elastic_constants_GPa": {"C11": 204, "C12": 101, "C44": 78.5}}, "ground_state": {"method": "r²SCAN", "program": "dft", "energy_above_hull_meV_per_atom": 26, "magnetic_order": "none"}, "notes_on_the_results": {"notes": ["The longitudinal e is largest in size along [111], at +0.78 C/m². Of that, +0.03 comes from the electrons with the atoms held, and +0.75 from the atoms' shifts, to which the vibration at 163 cm⁻¹ (53% Hf and 47% Au, by kinetic energy) gives +0.87.", "A plate's most nearly longitudinal thickness vibration has a coupling k² of up to 1.3%, with the plate's normal along [111]. Along it, the static permittivity with the cell held is 20.9, and the stiffness against stretching is 240 GPa. A shear thickness vibration's k² is up to 3.0%, with the normal along [110]. Its motion is along (x, y, z) = (0.00, 0.00, 1.00), with an e of 0.68 C/m² in size and a stiffness at zero field of 78.5 GPa. The static permittivity along that normal is 20.9.", "In a film that its substrate holds in the plane, the transverse coefficient e₃₁,f, which is the charge on its faces for a stretch in the plane, is up to 0.68 C/m² in size, with the film's normal along (x, y, z) = (0.51, 0.51, 0.69). With that normal, e₃₁,f is −0.68 C/m² for a stretch along (x, y, z) = (0.71, −0.71, 0.00), against −0.54 for one across that. Of the −0.68, −0.03 comes from the electrons with the atoms held, and −0.65 from the atoms' shifts, to which the vibration at 163 cm⁻¹ (53% Hf and 47% Au, by kinetic energy) gives −0.76. The harvesting figure e₃₁,f²/ε is up to 2.5 GPa, with the normal along (x, y, z) = (0.52, 0.52, 0.69), where the film's relative permittivity is 21.3.", "In size, the largest longitudinal d is 5.0 pC/N, along [111]. The largest voltage coefficient g of a plate with electrodes on its faces, which is d over the free crystal's permittivity, both along its normal, is 26.0 mV m/N, along [111]. The largest shear coefficient of any cut is 8.6 pC/N in size, with the field along [001], and the shear in the plane normal to the field. The crystal isn't polar, so an equal pressure on all sides gives no polarisation.", "The remaining notes are on the crystal's structure and ground state.", "The crystal lies 26 meV per atom above another structure of this formula, one from our own calculations in space group P-62m."]}, "run_times": {"this_property": ["r²SCAN DFPT Γ-point phonons, permittivity and Born charges with their ground state (3 atoms, 7×7×7 k-mesh, 10×10×10 k-mesh for the density and further k-points of its own for the field's response): 32 s on 4 vCPUs (Intel Xeon).", "r²SCAN single point with Berry-phase polarisation, 3 runs (3 atoms, 10×10×10 k-mesh): 9 to 34 s each on 4 vCPUs (Intel Xeon), summing to 63 s.", "Together these used 6.3 vCPU-minutes."]}}